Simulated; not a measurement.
{"series": "addition to dangling bonds, as the site changes (reaction: GeH₂(g) → GeH₂*; crystal: Si; face: (001)-2×1 with rebonded SB steps; cover of the other sites: H)", "what_changes": "the site", "about": "These values are gathered from the members' own records, and the series may have further members that aren't given here. A pair of members is compared in the methods that have both. The methods disagree on it if two put it in opposite orders, each by more than any stated margin, and it's otherwise too close to tell if one is within that margin. Signs are counted likewise. A percentage is null where the mean size is within the margin. Agreement between methods doesn't show that they're right.", "quantities": [{"quantity": "the reaction energy, in eV", "methods_and_checks": [{"for": ["at the two atoms of the upper terrace's last dimer (bare Si and bare Si)"], "about": "Plane-wave PAW DFT on slabs in the DFT code, with no zero-point terms. A learned potential proposed the structures, r²SCAN+rVV10 converged them, and any other method is a single point on those. This sort of step missed our check against measurements. Against the measured activation energy of acetylene's sticking on Si(001), with zero-point terms added and the lowest of our mechanisms, r²SCAN+rVV10 was 0.50 eV too low (311% of its size). On the same structures the error was 0.48 eV (302%) in HSE06-D3(BJ), 0.41 eV (255%) in rev-vdW-DF2, 0.01 eV (6%) in RPBE. An apparent activation energy of sticking is only a rough measure of the saddle's energy from the gas. RPBE has no dispersion term, so can put a state that dispersion binds, as it does a large adsorbed molecule, far too high. The methods' agreement is therefore also counted without it. A value “on a cluster” is a hybrid's on the slab, corrected to the named method on a cluster that is cut from it, and so isn't independent of that hybrid's."}, {"for": ["at two neighbouring rebonded atoms at a step's foot (bare Si and bare Si)"], "about": "Plane-wave PAW DFT on slabs in the DFT code, with no zero-point terms. A learned potential proposed the structures, r²SCAN+rVV10 converged them, and any other method is a single point on those. This sort of step missed our check against measurements. Against the measured activation energy of acetylene's sticking on Si(001), with zero-point terms added and the lowest of our mechanisms, r²SCAN+rVV10 was 0.50 eV too low (311% of its size). On the same structures the error was 0.48 eV (302%) in HSE06-D3(BJ), 0.41 eV (255%) in rev-vdW-DF2, 0.01 eV (6%) in RPBE. An apparent activation energy of sticking is only a rough measure of the saddle's energy from the gas. RPBE has no dispersion term, so can put a state that dispersion binds, as it does a large adsorbed molecule, far too high. The methods' agreement is therefore also counted without it."}], "members": [{"member": "at the two atoms of the upper terrace's last dimer (bare Si and bare Si)", "r²SCAN+rVV10": -3.22, "CCSD(T) on a cluster": -2.92, "HSE06-D3(BJ)": -3.16, "rev-vdW-DF2": -2.8, "RPBE": -2.51, "ωB97M-V on a cluster": -2.94}, {"member": "at two neighbouring rebonded atoms at a step's foot (bare Si and bare Si)", "note": "Its own record lists a doubt.", "r²SCAN+rVV10": -3.5, "HSE06-D3(BJ)": -3.54, "rev-vdW-DF2": -3.31, "RPBE": -2.91}], "agreement": {"margin": 0.03, "all methods but CCSD(T) on a cluster and RPBE and ωB97M-V on a cluster": {"on_each_member's_sign": {"agree": 2, "disagree": 0}, "on_each_pair's_order": {"agree": 1, "disagree": 0}}, "all methods": {"on_each_member's_sign": {"agree": 2, "disagree": 0}, "on_each_pair's_order": {"agree": 1, "disagree": 0}}, "HSE06-D3(BJ) against r²SCAN+rVV10": {"on_each_member's_sign": {"agree": 2, "disagree": 0}, "on_each_pair's_order": {"agree": 1, "disagree": 0}, "mean_difference": 0.01, "mean_absolute_difference_as_percent_of_the_mean_size": 1.5, "mean_absolute_difference_in_changes_between_members_as_percent_of_their_mean_size": 35.7}, "rev-vdW-DF2 against r²SCAN+rVV10": {"on_each_member's_sign": {"agree": 2, "disagree": 0}, "on_each_pair's_order": {"agree": 1, "disagree": 0}, "mean_difference": 0.305, "mean_absolute_difference_as_percent_of_the_mean_size": 9.1, "mean_absolute_difference_in_changes_between_members_as_percent_of_their_mean_size": 82.1}, "RPBE against r²SCAN+rVV10": {"on_each_member's_sign": {"agree": 2, "disagree": 0}, "on_each_pair's_order": {"agree": 1, "disagree": 0}, "mean_difference": 0.65, "mean_absolute_difference_as_percent_of_the_mean_size": 19.3, "mean_absolute_difference_in_changes_between_members_as_percent_of_their_mean_size": 42.9}}}]}